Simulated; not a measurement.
{"formula": "Ba4Bi2O", "space_group": "I4mm", "property": "surface energy and band edges", "of": {"face": "(1 1 2)", "terminations": ["Bi, with Ba at 0.29 Å beneath it as cut", "O, with Bi at 0.80 Å beneath it as cut"]}, "method": {"name": "r²SCAN+rVV10 on a slab", "program": "dft"}, "notes": ["Those differ slightly, which adds to the error of any difference between the runs, and can by itself fail a check.", "The cut breaks 10.7 Ba–Bi (3.66 to 3.80 Å) and 2.7 Ba–O (2.65 Å) bonds per nm², for the two new faces together.", "The slab's two sides differ, so its energy and stress are their means, and any pair of numbers is in the order of the terminations.", "The slab is bare and stoichiometric. A learned potential (PET-OMat) chose its cut.", "The values leave out spin–orbit coupling.", "The remaining notes are on the crystal's structure and ground state.", "The ground state's two gaps alone don't show whether spin–orbit coupling has inverted the bands.", "Without spin–orbit coupling, the gap in r²SCAN+rVV10 of a compound of Pb, Bi or Po can be far wider than the real one, as it is in PbTe and Bi₂Te₃.", "With spin–orbit coupling a gap in r²SCAN+rVV10 is usually too narrow, unless the bands are inverted, so it needn't be nearer the real one than the gap without."], "caution": "Some of these results are doubtful; see the notes after them.", "values": {"mean_surface_energy_J_per_m2": null, "ionisation_energy_eV": null, "electron_affinity_eV": null}, "structure": {"cell": {"a": 5.26, "c": 18.766}, "sites": [["Ba", "2a", 0, 0, 0], ["Ba", "2a", 0, 0, 0.3436], ["Ba", "4b", 0, 0.5, 0.1632], ["Bi", "2a", 0, 0, 0.5276], ["Bi", "2a", 0, 0, 0.8023], ["O", "2a", 0, 0, 0.144]], "relaxed_in": "r²SCAN+rVV10", "starting_structure": "a calculated one from the Materials Project", "slab": {"atoms": 42, "thickness_A": 20.7, "surface_cell": {"a": 7.44, "b": 10.09, "gamma": 90.0}}}, "ground_state": {"method": "r²SCAN+rVV10", "program": "dft", "energy_above_hull_meV_per_atom": 0, "magnetic_order": "none"}, "notes_on_the_results": {"notes": ["As cut, the slab seems to have an electric field inside, from a polar cut or from charge that passes between its sides, and it wasn't relaxed. Another termination of this face needn't have one. Such a field tilts a slab's levels, and makes its energy depend on its thickness. So its figures are unreliable, and none is given as a value."], "on_the_method": {"known_error": "None applies, since it gives no value."}}, "run_times": {"this_property": ["The learned potential PET-OMat, first guess at the structure, which DFT may not use (7 atoms): 7 s on 4 vCPUs (Intel Xeon).", "The learned potential PET-OMat, screening and relaxations of candidate slabs, 5 runs (at most 128 atoms): from 43 s (1 face) to 2.2 min (13 faces) on 16 vCPUs (AMD EPYC), summing to 5.6 min.", "r²SCAN+rVV10 single point, 25 runs: from 11 s (14 atoms, 81 k-points) to 13 min (84 atoms, 30 k-points, cell with vacuum) on 16 vCPUs (AMD EPYC), summing to 50 min.", "r²SCAN+rVV10 single point, 6 runs: from 14 s (7 atoms, 144 k-points) to 54 s (7 atoms, 120 k-points) on 4 vCPUs, summing to 3.3 min.", "r²SCAN+rVV10 single point (21 atoms, 121 k-points, cell with vacuum): 75 s on 16 vCPUs (AMD EPYC).", "r²SCAN+rVV10 relaxation in a fixed cell, 7 runs (cell with vacuum): from 32 s (28 atoms, 9 k-points, 5 steps) to 2.7 min (42 atoms, 21 k-points, 7 steps) on 16 vCPUs (AMD EPYC), summing to 11 min.", "r²SCAN+rVV10 single point with band energies, 3 runs (cell with vacuum): from 1.8 min (42 atoms, 12 k-points, bands at 17 k-points) to 5.5 min (84 atoms, 6 k-points, bands at 12 k-points) on 16 vCPUs (AMD EPYC), summing to 12 min.", "r²SCAN+rVV10 single point with band energies, 2 runs (7 atoms, bands at 1 k-point): 12 s (64 k-points) and 15 s (75 k-points) on 4 vCPUs.", "HSE06 single point with band energies (7 atoms, 75 k-points, bands at 1 k-point): 18 s on 16 vCPUs (AMD EPYC).", "HSE06 single point, 2 runs (28 atoms, cell with vacuum): 16 min (6 k-points) and 39 min (8 k-points) on 16 vCPUs (AMD EPYC).", "HSE06 single point (56 atoms, 4 k-points, cell with vacuum): 43 min on 32 vCPUs (AMD EPYC).", "Together these used 59 vCPU-hours.", "These runs were for 7 cuts of its faces together."]}}